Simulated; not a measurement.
{"formula": "BaSbSe2F", "space_group": "P-1", "property": "orbital make-up of the electronic states", "method": {"name": "r²SCAN+rVV10, with Löwdin's projections of the states", "program": "our DFT code", "known_error": "In our tests on 61 crystals, our DFT code and VASP agreed within 0.05 eV on a centre and 1 point on a share nine times in ten, but another choice of orbitals often changes a share by 10 to 60% of itself, and typically moves a centre by 0.1 eV, or by 0.3 for an early metal's d and 0.7 for a metal's p."}, "notes": ["Our DFT code projects the states on free atoms' orbitals, made orthogonal by Löwdin's method, and our own script averages over energy, so counts and shares are approximate.", "A shell's centre is the mean energy of the middle 80% of its filled states, over all its element's atoms, and its marks are the means around their 10% and 90% points. Its count includes its share of the bonds, so a formally empty shell has one too.", "What a shell has below the lowest energy that is counted, as in the 2s bands of N, O and F, is left out, so its count can be short.", "Energies are from the valence-band top, and states are counted down to −12 eV, or −17 for Ba 5p and Sb 5s. A shell may have gaps between its marks, so its centre is a mean and needn't be a level. Weight in a distant band can pull a mark far out, and the centre too.", "The shares of the highest filled and the lowest empty state are means over any states that are degenerate with them. Those within 0.3 eV can differ, since a flatter band nearby can outweigh that state.", "The rest of the states lies in shells that aren't named, such as most elements' outer s, or in no orbital, as between the atoms. Most metals' empty p shells aren't projected on, so their neighbours' counts and shares take in part of that weight.", "The empty d shell of Ba is projected on for the shares, and not for the counts.", "The d shell of Ba is wide enough to take in part of the neighbours' states, so its weight in the filled states can be too high.", "These states are calculated without spin–orbit coupling, which would split Ba 5p, Sb 5p and Se 4p.", "The remaining notes are on the crystal's structure and ground state.", "The gap in r²SCAN+rVV10 is typically 20 to 30% too narrow, by our tests."], "structure": {"cell": {"a": 6.23, "b": 6.332, "c": 13.815, "alpha": 85.1, "beta": 85.35, "gamma": 89.83}, "sites": [["Ba", "2i", 0.228, 0.476, 0.1078], ["Ba", "2i", 0.272, 0.0154, 0.8935], ["Sb", "2i", 0.2351, 0.9694, 0.3745], ["Sb", "2i", 0.2696, 0.621, 0.6253], ["Se", "2i", 0.1554, 0.3748, 0.3823], ["Se", "2i", 0.2114, 0.957, 0.1945], ["Se", "2i", 0.2876, 0.5282, 0.8044], ["Se", "2i", 0.3372, 0.03, 0.6284], ["F", "2i", -0.0001, 0.7511, 0.0016], ["F", "2i", 0.5003, 0.746, 0.0018]], "relaxed_in": "r²SCAN+rVV10", "starting_structure": "a measured one from the Crystallography Open Database"}, "values": {"filled_shells": {"Ba 5p": {"electrons_per_atom": 6.0, "centre_eV": -11.39, "lower_mark_eV": -11.9, "upper_mark_eV": -10.4}, "Sb 5s": {"electrons_per_atom": 1.8, "centre_eV": -8.3, "lower_mark_eV": -13.1, "upper_mark_eV": -2.2}, "Sb 5p": {"electrons_per_atom": 2.3, "centre_eV": -2.76, "lower_mark_eV": -4.5, "upper_mark_eV": -1.0}, "Se 4p": {"electrons_per_atom": 4.7, "centre_eV": -1.58, "lower_mark_eV": -4.5, "upper_mark_eV": -0.3}, "F 2p": {"electrons_per_atom": 5.8, "centre_eV": -3.95, "lower_mark_eV": -4.3, "upper_mark_eV": -3.5}}, "shares_within_0.3_eV_of_the_valence_band_top_percent": {"Se 4p": 84, "Sb 5p": 5, "Sb 5s": 4, "Ba 5d": 3, "F 2p": 1, "the rest": 2}, "shares_within_0.3_eV_of_the_conduction_band_bottom_percent": {"Sb 5p": 57, "Se 4p": 27, "Sb 5s": 3, "Ba 5d": 3, "the rest": 10}, "shares_of_the_highest_filled_state_percent": {"Se 4p": 85, "Sb 5p": 5, "Sb 5s": 4, "Ba 5d": 2, "F 2p": 1, "the rest": 2}, "shares_of_the_lowest_empty_state_percent": {"Sb 5p": 63, "Se 4p": 22, "Ba 5d": 3, "Sb 5s": 2, "the rest": 9}}, "ground_state": {"method": "r²SCAN+rVV10", "program": "our DFT code", "energy_above_hull_meV_per_atom": 0, "magnetic_order": "none"}, "notes_on_the_results": {"notes": ["The highest energy at which Ba 5p holds most of the states is −10.96 eV, and the next band begins 2.25 eV above that."]}, "run_times": {"this_property": ["Our DFT code, r²SCAN+rVV10 single point with density of states, 2 runs (20 atoms, 48 k-points, 324-point k-mesh for the density of states): 99 s to 1.7 min each on 16 vCPUs (AMD EPYC).", "Of these, the runs added for the analysis of the shells (methods run: r²SCAN+rVV10) used 26 vCPU-minutes.", "Of these, the runs added for the analysis of the band edges (methods run: r²SCAN+rVV10) used 27 vCPU-minutes.", "A calculation may also rest on runs that weren't added for it."]}}